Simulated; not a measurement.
{"formula": "C3H7N11O2", "space_group": "Cc", "property": "band gap", "method": {"name": "HSE06, without phonons or spin–orbit coupling, but for the values that name the coupling", "program": "dft", "known_error": ""}, "notes": ["Coordinates of k are in the reciprocal axes of the conventional cell."], "structure": {"cell": {"a": 14.128, "b": 3.52, "c": 17.716, "beta": 108.57}, "sites": [["C", "4a", 0, 0.0058, 0], ["C", "4a", 0.1926, 0.0602, 0.533], ["C", "4a", 0.2285, 0.2157, 0.149], ["H", "4a", 0.03, 0.0146, 0.7469], ["H", "4a", 0.0672, 0.3582, 0.693], ["H", "4a", 0.1126, 0.5068, 0.825], ["H", "4a", 0.3619, 0.4219, 0.9204], ["H", "4a", 0.3661, 0.3338, 0.5086], ["H", "4a", 0.4445, 0.1669, 0.19], ["H", "4a", 0.4931, 0.0254, 0.8197], ["O", "4a", 0.253, 0.3308, 0.8246], ["O", "4a", 0.3663, 0.394, 0.2842], ["N", "4a", 0.0194, 0.2976, 0.7247], ["N", "4a", 0.042, 0.432, 0.289], ["N", "4a", 0.0405, 0.1823, 0.4467], ["N", "4a", 0.0518, 0.1555, 0.0702], ["N", "4a", 0.1356, 0.2102, 0.4637], ["N", "4a", 0.1512, 0.1111, 0.0841], ["N", "4a", 0.205, 0.4058, 0.2068], ["N", "4a", 0.2783, 0.4875, 0.273], ["N", "4a", 0.2914, 0.0656, 0.5644], ["N", "4a", 0.314, 0.1036, 0.136], ["N", "4a", 0.4017, 0.477, 0.4752]], "relaxed_in": "r²SCAN+rVV10", "starting_structure": "a measured one from the Crystallography Open Database"}, "values": {"band_gap_eV": 2.25, "gap_type": "indirect", "valence_top_at": "zone-boundary point k = (0.5, 0.5, −0.5)", "conduction_bottom_at": "Γ", "least_direct_gap_eV": 2.35, "least_direct_gap_at": "zone-boundary point k = (0.5, 0.5, −0.5)", "band_gap_with_spin_orbit_eV": 2.25}, "ground_state": {"method": "r²SCAN+rVV10", "program": "dft", "energy_above_hull_meV_per_atom": 422, "band_gap_eV": 1.48, "magnetic_order": "none"}, "notes_on_the_results": {"notes": ["Spin–orbit coupling doesn't change the gap in r²SCAN on this structure, and so is taken not to change HSE06's.", "The remaining notes are on the crystal's structure and ground state.", "Its volume ends 5% smaller than in the measured structure from which it began. The calculation leaves out thermal and zero-point expansion."]}, "run_times": {"this_property": ["HSE06 single point with band energies (46 atoms, 48 k-points, bands at 3 k-points): 57 s on 32 vCPUs (Intel Xeon).", "r²SCAN single point, 2 runs (46 atoms): 20 s (40 k-points) and 32 s (108 k-points) on 16 vCPUs (Intel Xeon).", "r²SCAN single point with band energies, 2 runs (46 atoms, 40 k-points): 25 s (bands at 60 k-points) and 32 s (bands at 38 k-points) on 16 vCPUs (Intel Xeon).", "r²SCAN+SOC single point with band energies (46 atoms, 40 k-points, with a search for the band edges over many further k-points): 2.0 min on 16 vCPUs (Intel Xeon).", "Together these used 92 vCPU-minutes.", "Of these, the runs added for a study of the band edges with spin–orbit coupling (methods run: r²SCAN, r²SCAN+SOC) used 62 vCPU-minutes.", "A calculation may also rest on runs that weren't added for it."]}}